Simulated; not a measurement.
{"formula": "TiCuIn2", "space_group": "P4/mmm", "property": "plasma frequency and Fermi velocity", "method": {"name": "r²SCAN", "program": "The DFT code and BoltzTraP2 26.3.1", "known_error": "In our tests on 28 metals, its plasma frequencies missed the measured ones by 13% in the median and were mostly too high, most of all in the magnets Fe and FeSn, at 1.7 and 2.6 times the measured."}, "notes": ["BoltzTraP2 interpolated the bands from 357 irreducible k-points. The sums over the Fermi surface are at 300 K, without spin–orbit coupling. The plasma frequency is Drude's, unscreened. All electrons are taken to have one mean free path λ, which isn't calculated. Correlations that make electrons heavier are left out.", "These are the figures of the magnetic order that is given, and can change much with that order."], "caution": "The crystal's structure or ground state is in some doubt; see the notes after the results.", "structure": {"cell": {"a": 4.232, "c": 3.973}, "sites": [["Ti", "1a", 0, 0, 0], ["Cu", "1c", 0.5, 0.5, 0], ["In", "2e", 0, 0.5, 0.5]], "relaxed_in": "r²SCAN", "starting_structure": "a calculated one from the Alexandria database"}, "values": {"plasma_frequency_eV": 3.63, "rms_fermi_velocity_1e5_m_per_s": 4.76, "resistivity_times_mean_free_path_1e-16_ohm_m2": 19.9, "lowest_plasma_frequency_eV": 3.3, "highest_plasma_frequency_eV": 4.2, "resistivity_times_mean_free_path_along_best_axis_1e-16_ohm_m2": 15.0, "resistivity_times_mean_free_path_along_worst_axis_1e-16_ohm_m2": 23.7}, "ground_state": {"method": "r²SCAN", "program": "dft", "energy_above_hull_meV_per_atom": 59, "magnetic_order": "antiferromagnetic", "kind_of_order_is_decided_in_this_method": false}, "notes_on_the_results": {"notes": ["The plasma frequency is 3.30 eV in the ab plane and 4.20 along c, with a root mean square of 3.63. On their own k-mesh, these sums have 0.39 states per eV and atom at the Fermi level.", "The resistivity times λ is 23.7 × 10⁻¹⁶ Ω m² in the ab plane and 15.0 along c, with a harmonic mean of 19.9.", "The remaining notes are on the crystal's structure and ground state.", "The magnetic order is undecided, since the lowest states are too close to rank with confidence. Only some starts reach its moments, and DFT often gives such a metal moments that the real one lacks, so this one's may not be real."]}, "run_times": {"this_property": ["r²SCAN single point with band energies, 5 runs (8 atoms, 1,408 k-points, spin-polarised): from 17 s (bands at 150 k-points) to 36 s (bands at 320 k-points) on 16 vCPUs (AMD EPYC), summing to 2.1 min.", "BoltzTraP2, band interpolation and Boltzmann transport, 3 runs (8 atoms, 12 bands): from 8 s (64 irreducible k-points) to 12 s (357 irreducible k-points) on 4 vCPUs (AMD EPYC), summing to 30 s.", "Together these used 36 vCPU-minutes."]}}